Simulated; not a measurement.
{"formula": "C10H12I4N2Pb", "space_group": "P2_1/c", "property": "relaxed structure and formation energy", "method": {"name": "r²SCAN+rVV10", "program": "our DFT code", "known_error": "On molecular and organic crystals with hydrogen in our tests, none with a Hubbard U, it put 14 formation energies 0.1 eV per atom below their measured enthalpies, and made volumes 5% too small, on average. Its competing phases and elements may have used any of our builds. Put on one zero, their energies agreed within 0.13 meV per atom in nine of ten, but about one magnetic run in fifty ended in another state."}, "notes": ["The values with spin–orbit coupling rest on a further run, with no atom moved. All the others leave it out. In our tests on six compounds, our DFT code and VASP differed by 0.01 eV per atom on average in the coupling's effect on the formation energy.", "The hull is built from a list of measured and predicted phases of these elements, in the same method. Most of those were relaxed by a learned potential and then loosely by DFT, which in a few left the potential's cell as it was.", "Without spin–orbit coupling, which lowers free atoms of Tl, Pb, Bi and Po, the cohesive energy is too high.", "The formation energy leaves out zero-point energy, which matters with so much hydrogen, and in our tests those of compounds rich in N–H bonds lay 0.06 to 0.19 eV per atom below their measured enthalpies.", "An organic compound can lie far above the hull and still keep, since its bonds change only over high barriers.", "The groups are judged by their atoms' distances, and leave out bonds to metals.", "A label such as H1 counts that element's sites, in the structure's order.", "The formation energy is relative to N₂ molecules, H₂ molecules, fcc Pb, graphite and solid I₂.", "Our list of phases has no other structure of this formula, so none was compared.", "Without spin–orbit coupling, the gap in r²SCAN+rVV10 of a halide of Tl or Pb is typically about 10% too narrow.", "With spin–orbit coupling a gap in r²SCAN+rVV10 is usually too narrow, so it needn't be nearer the real one than the gap without."], "caution": "Some of these results are doubtful; see the notes after them.", "structure": {"cell": {"a": 10.997, "b": 8.97, "c": 8.735, "beta": 90.28}, "sites": [["N", "4e", 0.2404, 0.0985, 0.4063], ["H", "4e", 0.1546, 0.065, 0.4363], ["H", "4e", 0.1999, 0.6093, 0.1159], ["H", "4e", 0.2474, 0.2127, 0.4307], ["H", "4e", 0.2486, 0.0846, 0.2879], ["H", "4e", 0.3545, 0.754, 0.2591], ["H", "4e", 0.429, 0.2161, 0.2877], ["Pb", "2a", 0, 0, 0], ["C", "4e", 0.2958, 0.5905, 0.0947], ["C", "4e", 0.3322, 0.0133, 0.4898], ["C", "4e", 0.3838, 0.6729, 0.1754], ["C", "4e", 0.456, 0.0429, 0.4585], ["C", "4e", 0.4949, 0.1505, 0.351], ["I", "4e", 0.0084, 0.6857, 0.8167], ["I", "4e", 0.2884, 0.0332, 0.0145]], "relaxed_in": "r²SCAN+rVV10", "before_relaxation": {"source": "a measured one from the Crystallography Open Database", "space_group": "P2_1/c", "cell": {"a": 11.163, "b": 8.96, "c": 8.737, "beta": 90.31}, "sites": [["N", "4e", 0.2407, 0.0945, 0.4105], ["H", "4e", 0.1674, 0.0596, 0.438], ["H", "4e", 0.2191, 0.6107, 0.1189], ["H", "4e", 0.2465, 0.1929, 0.4352], ["H", "4e", 0.2503, 0.0832, 0.3078], ["H", "4e", 0.3649, 0.7476, 0.2494], ["H", "4e", 0.4317, 0.2079, 0.298], ["Pb", "2a", 0, 0, 0], ["C", "4e", 0.3015, 0.594, 0.0984], ["C", "4e", 0.3346, 0.0099, 0.4921], ["C", "4e", 0.3884, 0.6749, 0.1763], ["C", "4e", 0.4554, 0.0416, 0.4593], ["C", "4e", 0.4905, 0.1512, 0.3512], ["I", "4e", 0.0082, 0.6861, 0.8162], ["I", "4e", 0.2825, 0.0338, 0.0151]]}}, "values": {"formation_energy_eV_per_atom": -0.197, "energy_above_hull_meV_per_atom": 130, "cohesive_energy_eV_per_atom": 4.46, "band_gap_eV": 2.34, "gap_is_direct": true, "least_direct_gap_eV": 2.34, "density_g_per_cm3": 3.37, "volume_Å3_per_atom": 14.86, "magnetic_order": "none", "formation_energy_with_spin_orbit_eV_per_atom": -0.186, "band_gap_with_spin_orbit_eV": 1.51, "least_direct_gap_with_spin_orbit_eV": 1.51, "covalent_groups_of_non_metals_per_formula_unit": {"C10H12N2": 1}, "dimensions_of_bonding": 2, "is_polar": false, "nearest_neighbours_Å": {"N–H": 1.03, "H–C": 1.08, "C–C": 1.37, "H–I": 2.44, "Pb–I": 3.19}, "neighbours": {"N": "3 H (1 at 1.03 and 2 at 1.05 Å) and 1 C at 1.46 Å", "H1": "1 N at 1.03 Å, facing 1 I at 2.95 Å (N–H···I 129°)", "H2, H5 and H6": "1 C at 1.08 Å", "H3 and H4": "1 N at 1.05 Å, facing 1 I at 2.44 to 2.47 Å (N–H···I 171 to 173°)", "Pb": "6 I (2 at 3.19, 2 at 3.23 and 2 at 3.24 Å) [PbI₆ octahedron, angles 86 to 94°]", "C1, C3 and C5": "1 H at 1.08 Å and 2 C at 1.37 to 1.41 Å (C–C–C 119 to 121°)", "C2": "2 C at 1.37 and 1.41 Å and 1 N at 1.46 Å", "C4": "3 C (2 at 1.41 and 1 at 1.43 Å)", "I1": "2 H at 2.95 and 3.01 Å (bonded to other atoms) and 2 Pb at 3.23 and 3.24 Å (Pb–I–Pb 150°)", "I2": "2 H at 2.44 and 2.47 Å (bonded to other atoms) and 1 Pb at 3.19 Å"}, "lowest_mixture_of_other_formulas": [{"formula": "NH4I", "space_group": "P4/nmm", "share_of_atoms": 0.414, "formation_energy_eV_per_atom": -0.499, "structure_is_from": "the Materials Project"}, {"formula": "C", "share_of_atoms": 0.31}, {"formula": "CH4", "space_group": "I-43m", "share_of_atoms": 0.172, "formation_energy_eV_per_atom": -0.258, "structure_is_from": "the Materials Project"}, {"formula": "PbI2", "space_group": "P6_3mc", "share_of_atoms": 0.103, "formation_energy_eV_per_atom": -0.732, "structure_is_from": "the Materials Project"}], "energy_above_that_mixture_meV_per_atom": 130}, "measured": ["Measured at 173 K: a = 11.163 Å, b = 8.960 Å, c = 8.737 Å and β = 90.31° (Lemmerer and Billing, CrystEngComm, 2012; COD 7207480). The relaxed volume is 1.4% smaller. In the measured cell, the relaxed fractional coordinates put every atom but H within 0.08 Å of its measured place, and every H within 0.22 Å. A measured place of H is often rough, above all where it was found with X-rays, which hardly see H and put it too near the atom that it is bonded to."], "notes_on_the_results": {"notes": ["DFT reaches this structure both by itself and after a learned potential has taken the relaxation's first steps. No distortion of lower symmetry was looked for, except any that an order of spins or orbitals brings, so the crystal may be unstable against one.", "Through its 6 I, Pb shares corners with 4 Pb (Pb–I–Pb 150°). That count leaves out N and C.", "The strongest bonds, judged by their lengths, form layers and separate C₁₀H₁₂N₂ groups, and the shortest contact between those is H–I at 2.44 Å. Between atoms other than H it is N–I at 3.48 Å.", "No moments survive from a start with parallel spins.", "The band gap is direct, at the zone-boundary point k = (0.5, 0, 0). Here k is in the reciprocal axes of the conventional cell.", "Its band edges weren't searched for again with spin–orbit coupling, so its gap with that may be too wide."]}, "run_times": {"relaxation_and_ground_state": ["The learned potential PET-MAD, first guess at the structure, which DFT may not use (58 atoms): 27 s on 4 vCPUs (AMD EPYC).", "Our DFT code, r²SCAN+rVV10 single point, 3 runs (58 atoms): from 9 s (8 k-points) to 22 s (12 k-points, spin-polarised) on 16 vCPUs (AMD EPYC), summing to 50 s.", "Our DFT code, r²SCAN+rVV10 relaxation, 4 runs (58 atoms): from 21 s (8 k-points, 5 steps) to 31 s (12 k-points, 10 steps) on 16 vCPUs (AMD EPYC), summing to 1.8 min.", "Our DFT code, r²SCAN+rVV10 single point with band energies, 4 runs (58 atoms, 12 k-points): from 14 s (bands at 10 k-points) to 44 s (bands at 59 k-points) on 16 vCPUs (AMD EPYC), summing to 96 s.", "Our DFT code, r²SCAN+rVV10+SOC single point with band energies (58 atoms, 8 k-points, bands at 13 k-points): 33 s on 16 vCPUs (AMD EPYC).", "Together these used 78 vCPU-minutes."]}}